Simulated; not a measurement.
{"formula": "Eu2O2(SO4)", "space_group": "C2/c", "property": "relaxed structure and ground state", "method": {"name": "RPBE", "program": "dft", "in_general": "The crystal is relaxed with density functional theory in a plane-wave PAW code, using RPBE, a GGA functional, with spin. DFT starts from a learned potential's guess (PET-MAD or PET-OMat) where that lies near the starting structure, and from the starting structure too where the guess goes far. A few collinear magnetic orders are tried wherever a moment survives, and the relaxation keeps the starting symmetry unless such an order lowers it. All this is at 0 K, for perfectly ordered crystals, without zero-point energy, spin–orbit coupling, a Hubbard U or long-range dispersion forces.", "caveats": ["The ground state's runs didn't search the filling of the open d or f shell, so a state of lower energy, perhaps with a gap, may have been missed."]}, "notes": ["Eu's 4f electrons are in the valence. Functionals often place such levels poorly, and we haven't tested RPBE on them."], "caution": "Some of these results are doubtful; see the notes after them.", "values": {"volume_Å3_per_atom": 13.43, "density_g_per_cm3": 5.93, "formation_energy_eV_per_atom": -2.123, "band_gap_eV": 0.0, "magnetic_order": "ferromagnetic", "net_spin_moment_μB_per_formula_unit": 12.0, "largest_atomic_spin_moment_μB": 6.08}, "structure": {"cell": {"a": 13.999, "b": 4.316, "c": 8.414, "beta": 107.99}, "sites": [["Eu", "8f", 0.1709, 0.0072, 0.0844], ["S", "4e", 0, 0.436, 0.25], ["O", "8f", 0.0004, 0.2313, 0.3954], ["O", "8f", 0.0929, 0.3706, 0.797], ["O", "8f", 0.2466, 0.4818, 0.6237]], "relaxed_in": "RPBE", "starting_structure": "a measured one from the Crystallography Open Database", "before_relaxation": {"space_group": "C2/c", "cell": {"a": 13.67, "b": 4.193, "c": 8.139, "beta": 107.46}, "sites": [["Eu", "8f", 0.1698, 0.0046, 0.0847], ["S", "4e", 0, 0.4598, 0.25], ["O", "8f", 0.0003, 0.2309, 0.3951], ["O", "8f", 0.0925, 0.3553, 0.7958], ["O", "8f", 0.2461, 0.4889, 0.6237]]}}, "measured": ["Measured at an unlisted temperature: a = 13.670 Å, b = 4.193 Å, c = 8.139 Å and β = 107.46° (Zeitschrift für anorganische und allgemeine Chemie 628, 2171, 2002; COD 1531329). The relaxed volume is 8.7% larger. In the measured cell, the relaxed fractional coordinates put every atom within 0.10 Å of its measured place."], "notes_on_the_results": {"notes": ["Relaxed Eu₂O₂(SO₄): space group C2/c, 18 atoms in the primitive cell, 13.43 Å³ per atom, 5.93 g/cm³", "Neighbours: Eu has 8 O at 2.34 to 2.87 Å [1 more O at 3.19 Å]. S has 4 O (2 at 1.49 and 2 at 1.51 Å). O1 has 1 S at 1.51 Å and 2 Eu at 2.63 and 2.64 Å. O2 has 1 S at 1.49 Å and 2 Eu at 2.81 and 2.87 Å. O3 has 4 Eu at 2.34 to 2.43 Å. The shortest Eu–Eu distance is 3.64 Å.", "Formation energy: −2.123 eV per atom, from hcp Eu (space group P6_3/mmc, ferromagnetic in RPBE; RPBE puts this form 24 meV per atom lower than bcc Eu), orthorhombic S₈ (space group Fddd) and O₂ molecules.", "A moment of about 6 μB marks Eu as trivalent, or nearly so. The real trivalent ion has no moment in its ground state, since its orbital moment, which is left out here, cancels its spin. Functionals also tend to put its one empty majority-spin 4f level too low, which can make a gap far too narrow.", "Magnetism: undecided, since the lowest states are too close to rank with confidence. One has opposed spins and no net moment, and the results here are for another, which is ferromagnetic, with a net moment of 12.00 μB per formula unit (μ₀M = 1.157 T). The moments within atomic spheres, whose radii are about 0.4 of each atom's shortest bond and so grow with it, are Eu 6.08, O3 −0.27 μB.", "This is the lowest state found from 13 collinear starts. On the structure relaxed from parallel spins, rougher runs with fewer k-points give the states these energies in meV per Eu, by the share of Eu–Eu pairs that are opposed: parallel, 0; none at 3.64 Å, none at 3.68 Å and all at 4.55 Å, +1.3; half at 3.64 Å, none at 3.68 Å and half at 4.55 Å, +40; 1/4 at 3.64 Å, 1/4 at 3.68 Å and half at 4.55 Å, +41; all at 3.64 Å, none at 3.68 Å and all at 4.55 Å, +85. With the full k-points, and relaxed only where that promised a gain, the best other state lies 1.3 meV per Eu higher. The list leaves out further states, from +66 up.", "Band gap (RPBE): none, so it is a metal. The density of states at the Fermi level, averaged over about 0.1 eV, is 1.02 per eV per atom. Its spin polarisation is 100%, in favour of the majority spin. It is a half-metal: the minority spin has a gap of 4.74 eV, with the Fermi level 0.76 eV above the gap's lower edge."], "on_the_method": {"caveats": ["A moment of about 6 μB marks Eu as trivalent, or nearly so. The real trivalent ion has no moment in its ground state, since its orbital moment, which is left out here, cancels its spin. Functionals also tend to put its one empty majority-spin 4f level too low, which can make a gap far too narrow."]}}, "run_times": {"this_calculation": ["RPBE single point, 6 runs (18 atoms, spin-polarised): from 10 s (48 k-points) to 25 s (100 k-points, light settings) on 4 vCPUs (AMD EPYC), summing to 94 s.", "RPBE single point, 14 runs (spin-polarised): from 9 s (36 atoms, 50 k-points, light settings) to 93 s (72 atoms, 48 k-points, light settings) on 16 vCPUs, summing to 5.7 min.", "RPBE relaxation (18 atoms, 200 k-points, spin-polarised, 8 steps): 31 s on 16 vCPUs (AMD EPYC).", "RPBE single point with band energies, 2 runs (18 atoms, 400 k-points, spin-polarised): 58 s (bands at 282 k-points) and 85 s (bands at 12 k-points) on 16 vCPUs (Intel Xeon).", "Together these used 2.4 vCPU-hours."]}}